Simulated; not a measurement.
{"material": "ZrO2 with La on 6.25% of the cation sites and compensating vacancies on 1.56% of the O sites, as a (111) film at -2% biaxial strain", "wanted": "its permittivity, stiffness and piezoelectric constants", "series": ["Fluorite oxides with 2 La on cation sites and 1 anion vacancy, in a cell of 32 formula units, as a (111) film at -2% strain: the host changes", "ZrO2 with 2 X on cation sites and 1 anion vacancy, in a cell of 32 formula units, as a (111) film at -2% strain: the element X changes", "ZrO2 with 2 La on cation sites and 1 anion vacancy, in a cell of 32 formula units, as a (111) film: the strain changes", "ZrO2 with 2n La on cation sites and n anion vacancies, in a cell of 32 formula units, as a (111) film at -2% strain: the number n changes"], "method": "Plane-wave PAW DFT in our DFT code, at 0 K, in a neutral periodic cell of 32 formula units, Zr30La2O63, with a smooth cutoff centred at 570 eV (510 in HSE06). Structures were searched with the learned potential PET-MAD, and relaxed on the forces of r²SCAN+rVV10. The cations are in one fixed quasi-random arrangement. Vacancies and guest anions are on the lowest sites that a search of each stress-free phase found. The search for the tetragonal phase leans against forms in which Hf and Zr lose their eighth bond, so such a form can lie lower. The film is a bulk cell with no surfaces, whose plane is held at this strain from the same composition's stress-free polar phase (positive is tensile). It can stretch and shear out of that plane. The other phases are clamped to that plane, each in the lowest of the orientations that fit it best. One that wasn't found may last in an orientation that fits less well. Values in r²SCAN, PBEsol and LDA are each relaxed again in that functional, on its own lattice. Gaps are between the last filled and the first empty level on four k-points that include Γ, after a search for lower electronic states, and HSE06's are on the r²SCAN+rVV10 structures. Optical permittivities and Born charges are by perturbation theory, on k-points that our DFT code refines. The ions' harmonic response, the stiffness and the Berry phases are by finite differences on the k-point (¼, ¼, ¼).", "definitions": "Permittivities are relative and at fixed strain, stiffnesses are at fixed field, and piezoelectric constants are the proper ones. All are those of one domain, with no part from moving walls, hopping defects or a change of phase. Axes 1, 2 and 3 are x, y and z, which lie along or near each cell's a, b and c. In the polar phase a is the long axis, and c points along the polarisation as counted from the fluorite structure. The tetragonal phase has a cell like the fluorite's, and its fourfold axis is that of its largest shift, which is usually a. d33f is along the normal of the film, with the plane across it clamped. A mean is a third of the trace. Stiffnesses are the slopes of the stress in the strained state, and C13 is that of σ3. The effective polar frequency is that at which one vibration with all the Born charges' strength would give the ions' part of the permittivity. The shifts are means along axis 3, for a field or a strain along it, and linearity is tested only there. Coordinations are Hoppe's effective ones.", "known_errors": ["Mean errors of r²SCAN+rVV10 against measurements at room temperature, with marks that were set beforehand: monoclinic and polar fluorites' static permittivity, 17% on 4 values (mark 25%); bulk yttria-stabilised zirconia's static permittivity, 21% on 4 values (mark 20%) and 44% on 1 change with doping, which misses; doped tetragonal and cubic films' static permittivity, 41% on 6 values (mark 25%), which misses; yttria-stabilised zirconia's optical permittivity, 9% on 1 value (mark 10%).", "For HfO2 and its alloys alone, the sizes were off by these amounts: static permittivity −31 to +145% (8 values).", "For ZrO2 and its alloys alone, the sizes were off by these amounts: static permittivity −11 to +27% (6 values); optical permittivity +9% (1 value).", "Laboratories differ by up to about half on these permittivities. Stiffnesses, piezoelectric constants, strained films and uncompensated vacancies weren't checked against measurements.", "Against denser k-meshes, in one or two doped cells, the semilocal permittivities, stiffnesses and e33 moved by 0.2% at most, and the shears' e by under 2%, but the one k-point splits tetragonal HfO2's two equal principal values by up to 6%.", "In 16 polar cells VASP, along our DFT code's patterns of shifts, differed on average by 2.9% in the ions' part of ε33, 3.7% in e33 and 0.6% in C33.", "In 3 doped hafnias, the standard deviation between two or three quasi-random arrangements was 0 to 2% in the monoclinic phase's mean static permittivity, 1 to 5% in the polar one's, 18 to 39% in the tetragonal one's and 7 to 43% in e33.", "In 5 doped zirconias, the standard deviation between two or three quasi-random arrangements was 0 to 1% in the monoclinic phase's mean static permittivity, 1 to 10% in the polar one's, 2 to 7% in the tetragonal one's and 3 to 32% in e33."], "doubts": ["Some of these results are doubtful; see the notes after them."], "phases": {"polar orthorhombic (Pca2₁)": {"mean_static_permittivity": {"r²SCAN+rVV10": 26.2, "r²SCAN": 26.7, "PBEsol": 27.7, "LDA": 27.8}, "static_permittivity_normal_to_the_film": {"r²SCAN+rVV10": 28.5, "r²SCAN": 28.7, "PBEsol": 29.8, "LDA": 29.4}, "static_permittivity_11_22_33": {"r²SCAN+rVV10": [22.4, 25.9, 30.4], "r²SCAN": [22.2, 27.0, 31.0], "PBEsol": [23.1, 28.0, 32.1], "LDA": [22.5, 26.7, 34.1]}, "mean_optical_permittivity": {"r²SCAN+rVV10": 5.0, "r²SCAN": 4.98, "PBEsol": 5.45, "LDA": 5.44}, "e33_C_per_m2": {"r²SCAN+rVV10": -2.04, "r²SCAN": -1.55, "PBEsol": -1.73, "LDA": -2.29}, "e31_C_per_m2": {"r²SCAN+rVV10": -1.11, "r²SCAN": -1.23, "PBEsol": -0.85, "LDA": -0.29}, "e32_C_per_m2": {"r²SCAN+rVV10": -2.21, "r²SCAN": -1.97, "PBEsol": -1.94, "LDA": -2.18}, "e15_C_per_m2": {"r²SCAN+rVV10": -0.16, "r²SCAN": -0.11, "PBEsol": -0.01, "LDA": 0.17}, "e24_C_per_m2": {"r²SCAN+rVV10": 0.71, "r²SCAN": 0.74, "PBEsol": 0.79, "LDA": 0.84}, "d33f_pm_per_V": {"r²SCAN+rVV10": -8.2, "r²SCAN": -6.74, "PBEsol": -6.22, "LDA": -6.96}, "C11_C22_C33_GPa": {"r²SCAN+rVV10": [377, 358, 363], "r²SCAN": [359, 368, 376], "PBEsol": [364, 360, 363], "LDA": [393, 374, 373]}, "C23_C13_C12_GPa": {"r²SCAN+rVV10": [123, 127, 155], "r²SCAN": [131, 121, 148], "PBEsol": [131, 130, 156], "LDA": [136, 149, 175]}, "C44_C55_C66_GPa": {"r²SCAN+rVV10": [80, 77, 108], "r²SCAN": [78, 71, 103], "PBEsol": [74, 70, 101], "LDA": [76, 74, 107]}, "gap_eV": {"r²SCAN+rVV10": 3.97, "r²SCAN": 4.04, "PBEsol": 3.54, "LDA": 3.53, "HSE06": 5.07}, "lattice_constants_A": {"r²SCAN+rVV10": [5.254, 5.062, 5.116], "r²SCAN": [5.27, 5.075, 5.133], "PBEsol": [5.238, 5.054, 5.108], "LDA": [5.192, 5.02, 5.069]}, "what_explains_them_in_r²SCAN+rVV10": {"angles_deg": [88.1, 88.4, 88.5], "volume_per_cation_site_A3": 33.97, "density_g_per_cm3": 6.144, "by_element": {"La": {"coordination": 6.9, "bond_A": 2.403, "bader_charge_e": 2.14, "mean_born_charge_e": 4.33, "shift_against_O_pm_per_MV_per_cm": 1.04, "shift_against_O_pm_per_percent_of_strain": -1.84}, "Zr": {"coordination": 6.6, "bond_A": 2.13, "bader_charge_e": 2.68, "mean_born_charge_e": 5.35, "shift_against_O_pm_per_MV_per_cm": 1.11, "shift_against_O_pm_per_percent_of_strain": -1.46}, "O": {"coordination": 3.3, "bond_A": 2.135, "bader_charge_e": -1.34, "mean_born_charge_e": -2.68}}, "mean_stress_in_the_plane_GPa": -6.9, "anions'_mean_polar_shift_A": 0.273, "vacancies'_and_guest_anions'_sites": [{"what": "anion vacancy", "bonded_sites": ["La", "Zr", "Zr"], "nearest_dopant_A": 2.0}], "effective_polar_frequency_per_cm": 294, "ions'_part_of_the_permittivity_33": {"linear": 25.4, "between fields of ±1 MV/cm": 25.6}, "with_the_ions_clamped": {"e33_C_per_m2": 0.62, "C33_GPa": 434}, "ions'_part_of_e33_C_per_m2": {"linear": -2.66, "between strains of ±0.5%": -2.69}}}, "tetragonal (P4₂/nmc)": {"orientation": "It has its fourfold axis at about 55° to the film's normal.", "mean_static_permittivity": {"r²SCAN+rVV10": 93.4, "r²SCAN": 50.2, "PBEsol": 119.4, "LDA": 78.7}, "static_permittivity_normal_to_the_film": {"r²SCAN+rVV10": 158.3, "r²SCAN": 63.5, "PBEsol": 209.6, "LDA": 102.0}, "static_permittivity's_principal_values": {"r²SCAN+rVV10": [20.9, 41.0, 218.2], "r²SCAN": [20.5, 46.9, 83.1], "PBEsol": [24.0, 47.2, 286.9], "LDA": [29.0, 72.9, 134.1]}, "mean_optical_permittivity": {"r²SCAN+rVV10": 5.03, "r²SCAN": 4.98, "PBEsol": 5.5, "LDA": 5.53}, "gap_eV": {"r²SCAN+rVV10": 4.39, "r²SCAN": 4.42, "PBEsol": 3.89, "LDA": 3.85, "HSE06": 5.52}, "lattice_constants_A": {"r²SCAN+rVV10": [5.229, 5.114, 5.108], "r²SCAN": [5.277, 5.129, 5.127], "PBEsol": [5.207, 5.1, 5.095], "LDA": [5.134, 5.059, 5.053]}, "share_of_Hf_and_Zr_with_eight_bonds_of_those_that_vacancies_allow": {"r²SCAN+rVV10": 0.91, "r²SCAN": 0.76, "PBEsol": 0.91, "LDA": 0.99}, "what_explains_them_in_r²SCAN+rVV10": {"angles_deg": [87.7, 88.7, 88.2], "volume_per_cation_site_A3": 34.09, "density_g_per_cm3": 6.123, "by_element": {"La": {"coordination": 7.1, "bond_A": 2.417, "bader_charge_e": 2.15, "mean_born_charge_e": 4.29, "shift_against_O_pm_per_MV_per_cm": 4.0}, "Zr": {"coordination": 6.5, "bond_A": 2.146, "bader_charge_e": 2.69, "mean_born_charge_e": 5.41, "shift_against_O_pm_per_MV_per_cm": 4.61}, "O": {"coordination": 3.3, "bond_A": 2.154, "bader_charge_e": -1.35, "mean_born_charge_e": -2.71}}, "mean_stress_in_the_plane_GPa": -1.9, "anions'_mean_tetragonal_shift_along_a_b_c_A": [0.25, 0.02, 0.04], "vacancies'_and_guest_anions'_sites": [{"what": "anion vacancy", "bonded_sites": ["La", "Zr", "Zr", "Zr"], "nearest_dopant_A": 2.0}], "effective_polar_frequency_per_cm": 144, "ions'_part_of_the_permittivity_33": {"linear": 127.8, "between fields of ±1 MV/cm": 105.9}}}, "monoclinic (P2₁/c)": {"not_found": "It relaxed to a structure nearer to the tetragonal phase. It ended 0.31 Å rms from the pure tetragonal phase, with 1 atom over 0.7 Å from its sites, and 33% of the way to the monoclinic phase."}}, "changes": {"from": "ZrO2 with La on 6.25% of the cation sites and compensating vacancies on 1.56% of the O sites, as a (111) film at 0% biaxial strain", "the polar phase's static permittivity normal to the film": {"r²SCAN+rVV10": 2.0, "r²SCAN": 1.3, "PBEsol": 2.0, "LDA": 3.3, "methods_agree_on_the_sign": "yes"}, "the polar phase's e33, in C/m²": {"r²SCAN+rVV10": -0.42, "r²SCAN": -0.12, "PBEsol": -0.21, "LDA": -0.52, "methods_agree_on_the_sign": "yes"}, "the polar phase's d33 with its plane clamped, in pm/V": {"r²SCAN+rVV10": -4.58, "r²SCAN": -2.86, "PBEsol": -3.04, "LDA": -4.37, "methods_agree_on_the_sign": "yes"}, "the tetragonal phase's static permittivity normal to the film, with its fourfold axis at about 55° to the film's normal": {"r²SCAN+rVV10": 109.3, "r²SCAN": 14.8, "PBEsol": 162.4, "LDA": 52.7, "methods_agree_on_the_sign": "yes"}}, "r²SCAN+rVV10_structure_of_the_polar_phase": {"cell_A": [[10.505, 0.151, 0.179], [0.117, 10.121, 0.179], [0.117, 0.151, 10.231]], "fractional_positions": {"La": "0.9963 0.0027 0.9929; 0.7474 0.5066 0.7540", "Zr": "0.9849 0.9910 0.5005; 0.0208 0.7521 0.7480; 0.0198 0.7561 0.2501; 0.9893 0.4905 0.0002; 0.9830 0.4897 0.4960; 0.0080 0.2565 0.7471; 0.0186 0.2615 0.2553; 0.7633 0.9817 0.7461; 0.7667 0.9931 0.2557; 0.7406 0.7682 0.0206; 0.7363 0.7612 0.4938; 0.7657 0.4904 0.2480; 0.7324 0.2552 0.0037; 0.7334 0.2563 0.5002; 0.4891 0.9948 0.9977; 0.4838 0.9969 0.4960; 0.5055 0.7692 0.7406; 0.5161 0.7588 0.2520; 0.4940 0.4925 0.0082; 0.4857 0.4890 0.5030; 0.5120 0.2532 0.7535; 0.5162 0.2577 0.2538; 0.2596 0.9889 0.7492; 0.2655 0.9898 0.2467; 0.2404 0.7538 0.9994; 0.2345 0.7572 0.4970; 0.2520 0.4789 0.7406; 0.2681 0.4893 0.2513; 0.2375 0.2640 0.0033; 0.2333 0.2537 0.4970", "O": "0.8604 0.8372 0.8691; 0.8853 0.8457 0.6229; 0.8719 0.8558 0.3759; 0.8766 0.8447 0.1341; 0.9481 0.5837 0.8172; 0.8254 0.5948 0.5514; 0.9369 0.5843 0.3071; 0.8117 0.5828 0.0502; 0.8707 0.3368 0.8804; 0.8798 0.3512 0.6200; 0.8656 0.3564 0.3757; 0.8865 0.3580 0.1285; 0.9255 0.0809 0.7841; 0.8083 0.0791 0.5590; 0.9341 0.0907 0.3188; 0.8086 0.0929 0.0830; 0.6187 0.8647 0.8753; 0.6305 0.8894 0.6249; 0.6154 0.8926 0.3753; 0.6327 0.9016 0.1288; 0.5797 0.6501 0.5807; 0.6891 0.6634 0.3172; 0.5764 0.6559 0.0834; 0.6065 0.3682 0.8856; 0.6237 0.3813 0.6230; 0.6188 0.3956 0.3741; 0.6352 0.3917 0.1283; 0.6725 0.1360 0.8339; 0.5640 0.1526 0.5753; 0.6795 0.1584 0.3270; 0.5607 0.1572 0.0781; 0.3683 0.8551 0.8711; 0.3795 0.8564 0.6169; 0.3661 0.8557 0.3711; 0.3919 0.8554 0.1201; 0.5164 0.5976 0.8341; 0.3290 0.5954 0.5828; 0.4341 0.5913 0.3266; 0.3278 0.5911 0.0747; 0.3649 0.3725 0.8722; 0.3783 0.3499 0.6243; 0.3697 0.3566 0.3772; 0.3840 0.3513 0.1264; 0.4238 0.0889 0.8200; 0.3149 0.0893 0.5731; 0.4305 0.0907 0.3217; 0.3182 0.0877 0.0675; 0.1266 0.8740 0.8626; 0.1341 0.8909 0.6193; 0.1163 0.8916 0.3731; 0.1469 0.8808 0.1296; 0.2049 0.6472 0.8245; 0.0760 0.6489 0.5739; 0.1847 0.6548 0.3253; 0.0673 0.6600 0.0659; 0.1147 0.3845 0.8735; 0.1288 0.3869 0.6223; 0.1195 0.3929 0.3735; 0.1395 0.4052 0.1244; 0.1698 0.1463 0.8332; 0.0646 0.1582 0.5645; 0.1868 0.1571 0.3245; 0.0800 0.1763 0.0874"}}, "notes_on_the_results": {"doubts": ["In r²SCAN the tetragonal cell has distorted with the cell's own period, and only 76% of the Hf and Zr that could have eight bonds keep them. That can halve its permittivity. The other methods are in a less distorted form.", "The methods disagree widely on the tetragonal phase's mean static permittivity: from 50.2 to 119.4."]}, "run_times": ["one phase's search with PET-MAD, and its r²SCAN+rVV10 relaxations in our DFT code, 6 runs (95 atoms): 707 to 3,604 s each on 4 vCPUs (AMD EPYC).", "one phase's r²SCAN+rVV10 relaxations in our DFT code as a clamped film, with starts and steps from PET-MAD, 3 runs (95 atoms): 271 to 1,512 s each on 8 vCPUs (AMD EPYC, Intel Xeon).", "r²SCAN+rVV10 relaxations and responses to fields and strains, for 2 phases, in our DFT code (95 atoms): 4,213 s on 16 vCPUs (Intel Xeon).", "the phases relaxed again in r²SCAN, in our DFT code, with steps from PET-MAD (95 atoms): 285 s on 8 vCPUs (Intel Xeon).", "r²SCAN relaxations and responses to fields and strains, for 2 phases, in our DFT code (95 atoms): 934 s on 16 vCPUs (AMD EPYC).", "the phases relaxed again in PBEsol, in our DFT code, with steps from PET-MAD (95 atoms): 212 s on 8 vCPUs (Intel Xeon).", "PBEsol relaxations and responses to fields and strains, for 2 phases, in our DFT code (95 atoms): 1,542 s on 16 vCPUs (Intel Xeon).", "the phases relaxed again in LDA, in our DFT code, with steps from PET-MAD (95 atoms): 140 s on 8 vCPUs (AMD EPYC).", "LDA relaxations and responses to fields and strains, for 2 phases, in our DFT code (95 atoms): 942 s on 16 vCPUs (Intel Xeon).", "HSE06 single points in our DFT code, with a search for lower electronic states (95 atoms): 561 s on 16 vCPUs (AMD EPYC)."]}